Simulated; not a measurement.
{"formula": "NaTlB2Cl8", "space_group": "R-3", "property": "refractive index and optical absorption", "method": {"name": "r²SCAN+rVV10 by independent particles, moved to HSE06's gap, without excitons, local fields, phonons or spin–orbit coupling", "program": "dft", "known_error": "In our tests on 54 crystals with direct gaps over 1.2 eV, it missed the refractive index measured below the gap by 3% on average, while Abbe numbers were about a quarter too high, and absorption near the edge was often only half the measured."}, "notes": ["The onsets share the error of HSE06's gap. In our tests on ten halides of Tl or Pb, HSE06 without spin–orbit coupling missed the measured gap by 0.3 eV on average, either way.", "In our tests on five halides of Tl or Pb, HSE06's gap with the coupling was 0.4 to 1.0 eV narrower than the measured one.", "Coordinates of k are in the reciprocal axes of the conventional cell.", "The remaining notes are on the crystal's structure and ground state.", "Without spin–orbit coupling, the gap in r²SCAN+rVV10 of a halide of Tl or Pb is typically about 10% too narrow.", "With spin–orbit coupling a gap in r²SCAN+rVV10 is usually too narrow, so it needn't be nearer the real one than the gap without."], "caution": "Some of these results are doubtful; see the notes after them.", "values": {"refractive_index_at_long_wavelengths": 1.79, "electronic_permittivity": 3.19, "refractive_index_at_589_nm": 1.81, "refractive_index_at_589_nm_by_polarisation": {"across c": 1.82, "along c": 1.81}, "birefringence_at_long_wavelengths": 0.008, "birefringence_at_589_nm": 0.009, "abbe_number": 42, "onset_of_direct_absorption_at_1_per_μm_eV": 6.66, "onset_above_band_gap_eV": 0.09, "onset_of_direct_absorption_at_10_per_μm_eV": 6.67, "direct_absorption_at_589_nm_per_μm": 0, "efficiency_of_an_ideal_solar_cell_0.5_μm_thick_by_direct_absorption_percent": 0.0}, "structure": {"cell": {"a": 6.024, "c": 26.328}, "sites": [["Na", "3a", 0, 0, 0], ["Tl", "3b", 0, 0, 0.5], ["B", "6c", 0, 0, 0.2462], ["Cl", "6c", 0, 0, 0.176], ["Cl", "18f", 0.0266, 0.3045, 0.2696]], "relaxed_in": "r²SCAN+rVV10", "starting_structure": "a calculated one from the Alexandria database"}, "ground_state": {"method": "r²SCAN+rVV10", "program": "dft", "energy_above_hull_meV_per_atom": 0, "magnetic_order": "none"}, "notes_on_the_results": {"notes": ["Every transition is moved up by 0.76 eV, which makes the least direct gap 6.66 eV, as in HSE06. The band gap in HSE06 is 6.57 eV, and without phonons nothing is absorbed between the two.", "The transition across r²SCAN+rVV10's least direct gap, at the zone-boundary point k = (0, 0.5, 1), is allowed: its Kane energy 2|p|²/m is 1.20 eV, as a mean over polarisations (1.3 across c and 1.0 along c).", "Up to 14 eV, the mean ε₂, smoothed by 0.1 eV, has peaks of 4.2 at 7.2 eV, 4.5 at 9.2 eV, 4.3 at 9.8 eV and 6.3 at 12.0 eV.", "Spin–orbit coupling, which is left out, narrows the least direct gap by 0.60 eV, and may move the onsets by as much."]}, "run_times": {"this_property": ["HSE06 single point with band energies (12 atoms, 25 k-points, bands at 7 k-points): 19 s on 16 vCPUs (Intel Xeon).", "r²SCAN+rVV10 single point with independent-particle optics (12 atoms, 81 k-points, 98 bands, k·p interpolation between the k-points): 32 s on 4 vCPUs (AMD EPYC).", "r²SCAN+rVV10 single point with independent-particle optics (12 atoms, 81 k-points, 1 k-point for the optics, 34 empty bands): 42 s on 4 vCPUs (Intel Xeon).", "Together these used 10 vCPU-minutes."]}}